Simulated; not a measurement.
{"formula": "AlP", "crystal": "AlP", "space_group": "F-43m", "property": "how much a point defect lowers the lattice thermal conductivity", "of": {"defect": "Ni on Al's site", "site": "4a (0, 0, 0)", "charge": -1, "unpaired_electrons": 2, "masses_amu": {"Ni": 58.7, "Al": 27.0}, "1e20_per_cm3_as_percent_of_the_atoms": 0.2}, "method": {"programs": "VASP 6.6.1, with our own scripts for the relaxations and force constants", "steps": ["The defect's spin and starting structure were taken from a separate search of ours in VASP, among several structures. By that search's energies in r²SCAN, set against HSE06's band edges, this is its stable charge for Fermi levels from 1.15 to 2.28 eV above the valence-band top, in a gap of 2.28 eV.", "The aim was to relax it in r²SCAN in supercells of 64 and 216 sites, and in HSE06 and PBEsol in 64, in a uniform background charge, and to take its force constants from moving the nearby atoms by ±0.02 Å, for its scattering of phonons. The runs have a cutoff of 420 eV and one k-point, away from Γ, but for r²SCAN's relaxation in the small supercell, which has 4 symmetric ones."], "sites_in_the_supercells": {"small": 64, "large": 216}}, "no_result": "Its force constants in r²SCAN, in the small supercell, leave one distortion unstable, but relaxing along that gained under 1 meV. So either its well is too flat for these force constants to resolve, or the single k-point has softened it, and no harmonic scattering rates can be given.", "structure": {"host": {"cell_in_Å": {"r²SCAN": {"a": 5.473}, "HSE06": {"a": 5.47}, "PBEsol": {"a": 5.471}}, "sites_in_r²SCAN": [["Al", "4a", 0.0, 0.0, 0.0], ["P", "4c", 0.25, 0.25, 0.25]], "starting_structure": "a measured one from the Crystallography Open Database"}}, "notes": ["VASP prints its BRMIX warning once in a charged cell's first, rough run, since that starts from neutral atoms' density. That one is harmless."], "run_times": ["r²SCAN relaxation in VASP, 4 runs (64 atoms): 399 to 1,624 s each on 32 vCPUs (AMD EPYC, Intel Xeon).", "r²SCAN relaxation in VASP, 2 runs (64 atoms): 550 to 1,169 s each on 16 vCPUs (Intel Xeon).", "r²SCAN force constants in VASP, 2 runs (64 atoms): 3,480 to 6,400 s each on 16 vCPUs (Intel Xeon).", "the change in the force constants, and the supercell's stability: 2 s on 4 vCPUs (AMD EPYC)."]}